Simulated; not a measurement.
{"formula": "Fe2Pd8Al", "space_group": "C2/m", "property": "magnetic ground state among collinear orders", "method": {"name": "r²SCAN", "program": "dft", "known_error": "On metals of V to Ni other than oxides and halides in our tests, it told rightly whether a magnet has a net moment or is an antiferromagnet in 82 of 96, made strong magnets' net moments 14% too large on average, and gave moments to 13 of 22 that have no magnetic order. Its competing phases and elements may have used any of our builds. Put on one zero, their energies agreed within 0.13 meV per atom in nine of ten, but about one magnetic run in fifty ended in another state."}, "notes": ["The moments are spins alone, and a site's is that within a sphere whose radius is about 0.4 of its atom's shortest bond.", "A label such as Pd1 counts that element's sites, in the structure's order.", "Moments that are too large can reverse the polarisation's sign, as they do in iron.", "r²SCAN puts the magnetic metals Cr, Fe and Co too low in energy beside many of their compounds, so one that has been made can seem unstable, most of all where that element is among its competing phases.", "In our tests r²SCAN made most magnetic metals' net moments too large, a few by over half. A weak moment can be several times too large, and even a large one may not be real."], "caution": "Some of these results are doubtful; see the notes after them.", "structure": {"cell": {"a": 13.69, "b": 3.982, "c": 6.039, "beta": 105.45}, "sites": [["Fe", "4i", 0.2785, 0, 0.3499], ["Pd", "4i", 0.0986, 0, 0.4596], ["Pd", "4i", 0.1777, 0, 0.9229], ["Pd", "4i", 0.3514, 0, 0.7936], ["Pd", "4i", 0.4579, 0, 0.2612], ["Al", "2a", 0, 0, 0]], "relaxed_in": "r²SCAN", "starting_structure": "a calculated one from the Alexandria database"}, "values": {"magnetic_order": "ferromagnetic", "kind_of_order_is_decided_in_this_method": true, "net_moment_μB_per_formula_unit": 8.25, "magnetisation_T": 0.61, "site_moments_μB": {"Fe": 3.48, "Pd1": 0.22, "Pd2": 0.21, "Pd3": 0.23, "Pd4": 0.13}, "spin_polarisation_at_fermi_level_percent": -39, "list_of_orders": [{"order": "parallel spins", "energy_meV_per_magnetic_atom": 0}, {"order": "spins opposed in none of the Fe–Fe pairs at 2.94 Å, none at 4.55 Å and half at 5.85 Å", "energy_meV_per_magnetic_atom": 12.9}, {"order": "spins opposed in none of the Fe–Fe pairs at 2.94 Å, none at 4.55 Å and all at 5.85 Å", "energy_meV_per_magnetic_atom": 21}, {"order": "spins opposed in none of the Fe–Fe pairs at 2.94 Å, all at 4.55 Å and none at 5.85 Å", "energy_meV_per_magnetic_atom": 46}, {"order": "spins opposed in all of the Fe–Fe pairs at 2.94 Å, none at 4.55 Å and none at 5.85 Å", "energy_meV_per_magnetic_atom": 82}]}, "ground_state": {"method": "r²SCAN", "program": "dft", "energy_above_hull_meV_per_atom": 29}, "notes_on_the_results": {"notes": ["By their coarse meshes of k-points, the list's energies can be several meV off.", "The polarisation is averaged over about 0.1 eV, and is negative since it favours the minority spin.", "This is the lowest state found from 14 collinear starts. The list's distances and energies, per Fe, are from rougher runs with fewer k-points, on the structure relaxed from parallel spins. With the two compared states relaxed and with the full k-points, the best other state of short period (spins opposed in none of the pairs at 2.94 Å, none at 4.55 Å and all at 5.85 Å) lies 18.4 meV per Fe higher. An order that turns over less often, as with two layers up and two down, or unevenly, as with one spin in four, lies closer to parallel spins, at +10.2 meV per Fe with the full k-points, but isn't counted as the best other state. The list leaves out further states, from +55 up."]}}